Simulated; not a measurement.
{"formula": "MgSeO3·2H2O", "space_group": "P2_1/c", "property": "band gap under pressure", "method": {"name": "r²SCAN, from cells of slightly less and more volume with the shape and atoms relaxed, at 0 K", "program": "dft", "known_error": "In our tests of r²SCAN on nine mostly stiff crystals without moments, the gap's dE/d ln V was on average 1.0 eV from the measured one and its dE/dP 7 meV per GPa, though a soft crystal's error per GPa can be many times that."}, "notes": ["The remaining notes are on the crystal's structure and ground state.", "The gap in r²SCAN is typically 20 to 30% too narrow, by our tests."], "structure": {"cell": {"a": 6.476, "b": 8.741, "c": 9.217, "beta": 125.24}, "sites": [["Mg", "4e", 0.1669, 0.1384, 0.0166], ["H", "4e", 0.0764, 0.1291, 0.6416], ["H", "4e", 0.298, 0.0688, 0.6294], ["H", "4e", 0.3137, -0.017, 0.2998], ["H", "4e", 0.435, 0.147, 0.3742], ["Se", "4e", 0.2336, 0.6538, 0.337], ["O", "4e", 0.0908, 0.6715, 0.7632], ["O", "4e", 0.136, 0.5942, 0.4652], ["O", "4e", 0.1607, 0.1422, 0.5818], ["O", "4e", 0.4116, 0.0645, 0.292], ["O", "4e", 0.4622, 0.2014, 0.0044]], "relaxed_in": "r²SCAN", "starting_structure": "a measured one from the Crystallography Open Database"}, "values": {"gap_slope_with_pressure_meV_per_GPa": -24.8, "gap_slope_with_log_volume_eV": 1.17, "least_direct_gap_slope_with_log_volume_eV": 1.05, "hydrostatic_bulk_modulus_GPa": 47.0}, "ground_state": {"method": "r²SCAN", "program": "dft", "energy_above_hull_meV_per_atom": 0, "band_gap_eV": 5.34, "magnetic_order": "none"}, "notes_on_the_results": {"notes": ["With 2% less and more volume (steps of 0.02 in ln V), and the shape and atoms relaxed, the pressure changes by +0.99 and −0.89 GPa, which is a bulk modulus of 47.0 GPa. Each 1% of volume changes a by 0.14%, b by 0.36% and c by 0.35%, and the angles too.", "The r²SCAN gap changes by −27 meV when squeezed and by +20 meV when stretched, so dE/d ln V is 1.17 eV and dE/dP is −24.8 meV per GPa.", "The least direct gap changes by −24 meV when squeezed and by +17 meV when stretched, so its dE/d ln V is 1.05 eV and its dE/dP is −22.3 meV per GPa."]}, "run_times": {"this_property": ["r²SCAN relaxation in a fixed cell, 7 runs (44 atoms, 90 k-points): from 28 s (2 steps) to 1.9 min (7 steps) on 16 vCPUs (Intel Xeon), summing to 8.3 min.", "r²SCAN single point with band energies, 3 runs (44 atoms, 24 k-points): from 16 s (bands at 39 k-points) to 19 s (bands at 37 k-points) on 16 vCPUs (Intel Xeon), summing to 54 s.", "Together these used 2.4 vCPU-hours."]}}